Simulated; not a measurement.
{"formula": "SrCaOTe", "space_group": "P4/nmm", "property": "refractive index and optical absorption", "method": {"name": "r²SCAN by independent particles, moved to HSE06's gap, without excitons, local fields, phonons or spin–orbit coupling", "program": "dft", "known_error": "In our tests on 54 crystals with direct gaps over 1.2 eV, it missed the refractive index measured below the gap by 3% on average, while Abbe numbers were about a quarter too high, and absorption near the edge was often only half the measured."}, "notes": ["If p, d or f levels of Te form a band edge, spin–orbit coupling mixes them, which can brighten a weak or forbidden transition, though not one that parity forbids, and can shrink the spread between polarisations.", "The onsets share the error of HSE06's gap. In our tests on 150 semiconductors to which it gave 1 to 4 eV, HSE06 missed the measured gap by 0.3 eV on average, and was up to about 1 eV too narrow in ionic ones.", "The remaining notes are on the crystal's structure and ground state.", "The gap in r²SCAN is typically 20 to 30% too narrow, by our tests.", "With spin–orbit coupling a gap in r²SCAN is usually too narrow, so it needn't be nearer the real one than the gap without."], "caution": "Some of these results are doubtful; see the notes after them.", "structure": {"origin_choice": 2, "cell": {"a": 4.604, "c": 9.447}, "sites": [["Sr", "2c", 0.25, 0.25, 0.3251], ["Ca", "2a", 0.75, 0.25, 0], ["O", "2c", 0.25, 0.25, 0.0693], ["Te", "2c", 0.25, 0.25, 0.693]], "relaxed_in": "r²SCAN", "starting_structure": "a calculated one from the Open Quantum Materials Database"}, "values": {"refractive_index_at_long_wavelengths": 2.22, "electronic_permittivity": 4.92, "refractive_index_at_589_nm": 2.35, "refractive_index_at_589_nm_by_polarisation": {"across c": 2.39, "along c": 2.26}, "birefringence_at_long_wavelengths": 0.087, "birefringence_at_589_nm": 0.127, "abbe_number": null, "onset_of_direct_absorption_at_1_per_μm_eV": 3.0, "onset_above_band_gap_eV": 0.35, "onset_of_direct_absorption_at_10_per_μm_eV": 3.66, "direct_absorption_at_589_nm_per_μm": 0, "efficiency_of_an_ideal_solar_cell_0.5_μm_thick_by_direct_absorption_percent": 4.3}, "ground_state": {"method": "r²SCAN", "program": "dft", "energy_above_hull_meV_per_atom": 97, "magnetic_order": "none"}, "notes_on_the_results": {"notes": ["Every transition is moved up by 0.43 eV, which makes the least direct gap 2.66 eV, as in HSE06. That is also its band gap.", "The transition across r²SCAN's least direct gap, at Γ, is forbidden or nearly so: its Kane energy 2|p|²/m is under 0.01 eV. The first transition at that point whose mean Kane energy is 1 eV or more lies 0.34 eV higher.", "Direct absorption that is under 1 per μm, but can still matter in a thick piece, begins at the least direct gap of 2.66 eV.", "Some polarisation reaches 1 per μm at 2.99 eV, and at 3.96 eV all of them do, a spread of 0.97 eV. By axis, it is first reached at 2.99 eV across c and 3.96 eV along c.", "Up to 10 eV, the mean ε₂, smoothed by 0.1 eV, has a peak of 7.8 at 6.5 eV.", "The mean index rises by 0.1152 from 656 to 486 nm, for an Abbe number of 11.7, which doesn't count, since the crystal absorbs at or near those wavelengths.", "Sunlight (AM1.5G) offers 4.5 mA/cm² above the band gap of 2.66 eV, of which a film 500 nm thick on a mirror, with no reflection at its front, absorbs 2.0. With only the radiative loss of a perfect absorber with that gap, a film's efficiency would be 4.3%.", "Spin–orbit coupling, which is left out, narrows the least direct gap by 0.22 eV, and may move the onsets by as much.", "The remaining notes are on the crystal's structure and ground state.", "The crystal's relaxation began in space group Pbcm with 16 atoms in the primitive cell, and ended within 0.03 Å of the higher symmetry of space group P4/nmm."]}, "run_times": {"this_property": ["HSE06 single point with band energies (8 atoms, 75 k-points, bands at 5 k-points): 16 s on 16 vCPUs (AMD EPYC).", "r²SCAN single point with independent-particle optics (8 atoms, 72 k-points, 99 bands, k·p interpolation between the k-points): 45 s on 4 vCPUs (AMD EPYC).", "r²SCAN single point with independent-particle optics (8 atoms, 72 k-points, 1 k-point for the optics, 35 empty bands): 13 s on 4 vCPUs (AMD EPYC).", "Together these used 8.1 vCPU-minutes."]}}